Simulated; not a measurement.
{"formula": "Gd2SnS5", "space_group": "Pbam", "property": "electric field gradients and quadrupole couplings", "method": {"name": "r²SCAN", "program": "dft", "known_error": "In our tests on 74 crystals, none a known magnet or with a U, 83 quadrupole couplings lay typically 10% from the measured ones, but small ones can be far off, and in four salts with nearly degenerate d orbitals Fe's Mössbauer splittings were mostly 1.6 to 3 times too large."}, "notes": ["The gradients are for atoms at rest. Vzz is the tensor's principal value of largest size. A coupling is the size of eQVzz/h, for the isotope's tabulated quadrupole moment Q (Stone, IAEA, INDC(NDS)-0833, 2021). A site's number counts its element's sites in the structure's order.", "Spin–orbit coupling is left out, which can move the gradients at and beside Gd and Sn. In our tests it moved some heavy elements' by next to nothing, and Bi's in Bi₂Se₃ by over half.", "The gradient at Gd is less sure than the known error says: in our tests on three metals, Gd's was 0.4 to 1.6 times the measured one.", "The gradients are those of the magnetic state, whose order, uneven filling of the orbitals or slight distortion can give a site a gradient or an asymmetry that the structure's symmetry forbids. Where it makes a site's atoms differ, the largest is given. An NQR line leaves out the hyperfine field of that order, which would split it.", "The remaining notes are on the crystal's structure and ground state.", "r²SCAN can choose the wrong magnetic order, or give one to a crystal that really has none."], "caution": "The crystal's structure or ground state is in some doubt; see the notes after the results.", "values": {"sites": {"Gd": {"Vzz_1e21_V_per_m2": 10.0, "asymmetry": 0.71, "isotope": "155Gd", "quadrupole_coupling_size_MHz": 308, "highest_NQR_line_MHz": 167}, "Sn": {"Vzz_1e21_V_per_m2": 2.82, "asymmetry": 0.74}, "S1": {"Vzz_1e21_V_per_m2": -5.59, "asymmetry": 0.26, "Vzz_axis": "along a", "isotope": "33S", "quadrupole_coupling_size_MHz": 9.39, "highest_NQR_line_MHz": 4.75}, "S2": {"Vzz_1e21_V_per_m2": -9.63, "asymmetry": 0.69, "Vzz_axis": "at 84° to its shortest bond (to Sn)", "isotope": "33S", "quadrupole_coupling_size_MHz": 16.2, "highest_NQR_line_MHz": 8.7}, "S3": {"Vzz_1e21_V_per_m2": 5.84, "asymmetry": 0.31, "Vzz_axis": "towards a neighbouring Sn", "isotope": "33S", "quadrupole_coupling_size_MHz": 9.8, "highest_NQR_line_MHz": 4.98}}}, "structure": {"cell": {"a": 7.794, "b": 11.368, "c": 3.836}, "sites": [["Gd", "4g", 0.0311, 0.327, 0], ["Sn", "2b", 0, 0, 0.5], ["S", "2d", 0, 0.5, 0.5], ["S", "4g", 0.1701, 0.0939, 0], ["S", "4h", 0.1737, 0.8058, 0.5]], "relaxed_in": "r²SCAN", "starting_structure": "a measured one from the Crystallography Open Database"}, "ground_state": {"method": "r²SCAN", "program": "dft", "energy_above_hull_meV_per_atom": 2, "magnetic_order": "antiferromagnetic"}, "notes_on_the_results": {"notes": ["By Löwdin's projections, S1's p orbital along the axis of Vzz holds 1.69 electrons, and the two across it 1.53 each on average; S2's p orbital along the axis of Vzz holds 1.71 electrons, and the two across it 1.47 each on average; S3's p orbital along the axis of Vzz holds 1.46 electrons, and the two across it 1.63 each on average. These counts move charge from anions to cations, so they compare only between sites with like neighbours, and to about 0.03 electron. In our tests such counts followed large changes of a gradient, but not always those of about 10%.", "The remaining notes are on the crystal's structure and ground state.", "In r²SCAN, a gap as narrow as this crystal's is often half the real one, or less."]}, "run_times": {"this_property": ["r²SCAN single point with electric field gradients (16 atoms, 120 k-points, spin-polarised): 54 s on 16 vCPUs (AMD EPYC).", "r²SCAN single point (16 atoms, 120 k-points, spin-polarised): 51 s on 16 vCPUs (AMD EPYC).", "Together these used 28 vCPU-minutes."]}}